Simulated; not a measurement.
{"formula": "Nb3O7F", "space_group": "Cm", "property": "refractive index and optical absorption", "method": {"name": "r²SCAN by independent particles, moved to HSE06's gap, without excitons, local fields, phonons or spin–orbit coupling", "program": "dft", "known_error": "In our tests on 54 crystals with direct gaps over 1.2 eV, it missed the refractive index measured below the gap by 3% on average, while Abbe numbers were about a quarter too high, and absorption near the edge was often only half the measured."}, "notes": ["The onsets share the error of HSE06's gap. In our tests on 25 oxides of early transition metals to which it gave 2 to 4 eV, HSE06 missed the measured gap, mostly an edge of absorption, by 0.4 eV on average, and was usually too wide.", "Coordinates of k are in the reciprocal axes of the conventional cell.", "The remaining notes are on the crystal's structure and ground state.", "The gap in r²SCAN is typically 20 to 30% too narrow, by our tests."], "values": {"refractive_index_at_long_wavelengths": 2.18, "electronic_permittivity": 4.74, "refractive_index_at_589_nm": 2.24, "refractive_index_at_589_nm_by_polarisation": {"at 6° from a": 2.14, "along b": 2.16, "nearly perpendicular to the ab plane": 2.42}, "birefringence_at_long_wavelengths": 0.248, "birefringence_at_589_nm": 0.279, "abbe_number": 26, "onset_of_direct_absorption_at_1_per_μm_eV": 4.82, "onset_above_band_gap_eV": 0.93, "onset_of_direct_absorption_at_10_per_μm_eV": 5.1, "direct_absorption_at_589_nm_per_μm": 0, "efficiency_of_an_ideal_solar_cell_0.5_μm_thick_by_direct_absorption_percent": 0.0}, "structure": {"cell": {"a": 10.667, "b": 6.418, "c": 3.943, "beta": 90.16}, "sites": [["Nb", "2a", 0, 0, 0], ["Nb", "2a", 0.3019, 0, 0.1137], ["Nb", "2a", 0.6045, 0, 0.0911], ["O", "2a", 0.302, 0, 0.5639], ["O", "2a", 0.6134, 0, 0.5434], ["O", "2a", 0.9913, 0, 0.5493], ["O", "4b", 0.1569, 0.192, 0.0439], ["O", "4b", 0.4475, 0.1922, 0.0556], ["F", "2a", 0.8024, 0, 0.0476]], "relaxed_in": "r²SCAN", "starting_structure": "a guess, made by putting other elements into another crystal's structure, and relaxing or resizing it with learned potentials"}, "ground_state": {"method": "r²SCAN", "program": "dft", "energy_above_hull_meV_per_atom": 1, "magnetic_order": "none"}, "notes_on_the_results": {"notes": ["Every transition is moved up by 1.12 eV, which makes the least direct gap 4.62 eV, as in HSE06. The band gap in HSE06 is 3.89 eV, and without phonons nothing is absorbed between the two.", "The transition across r²SCAN's least direct gap, at the zone-boundary point k = (1, 0, −0.5), is forbidden or nearly so: its Kane energy 2|p|²/m is under 0.01 eV. The first transition at that point whose mean Kane energy is 1 eV or more lies 2.00 eV higher.", "The polarisations' onsets lie close together: their spread, from where one reaches 1 per μm to where all do, is 0.02 eV.", "Up to 12 eV, the mean ε₂, smoothed, has peaks of 7.1 at 6.5 eV and 6.1 at 9.8 eV."]}, "run_times": {"this_property": ["HSE06 single point with band energies (11 atoms, 75 k-points, bands at 6 k-points): 29 s on 16 vCPUs (AMD EPYC).", "r²SCAN single point with independent-particle optics, 2 runs (11 atoms, 120 k-points): 23 s (1 k-point for the optics, 33 empty bands) and 5.5 min (46 empty bands) on 4 vCPUs (AMD EPYC).", "Together these used 31 vCPU-minutes."]}}